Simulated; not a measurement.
{"material": "amorphous SiO₂/largely crystalline HfO₂ with an oxide layer of 75% Tc and 25% Zr", "family": "dipole layers between amorphous silica and largely crystalline hafnia", "design": {"dopant": "Tc", "codopant": "Zr", "share": 25}, "added_cations_1e14_per_cm2": {"Tc": 5.44, "Zr": 1.81}, "method": "Learned potentials made this structure. NEP89 quenched the two films, and PET-MAD relaxed them, and then, with every mass set to 25 u, melted the middle of the stack at 5000 K, held it at 3200 K for 4.5 ps, cooled it to 1400 K in 9 ps and then to 100 K, and relaxed it. r²SCAN at 500 eV (PAW, Γ point, dipole correction) then relaxed it for up to 12 steps, towards 0.12 eV/Å. Atoms tagged 0 stayed where the potentials put them, and those tagged 2 moved as one body. The undoped stacks' and crystalline oxides' values were calculated beforehand in the DFT code, with the same PAW files. A threshold shift is the vacuum step of a blank, which is the same stack with a layer of HfO₂, less this stack's. In trials with Tc alone, no chain of bonds joined the silica to the hafnia in 8 of 11 cells. The shift of such a cell is that of two separate faces with the oxide between them, and not of a bonded gate stack.", "check_against_measurements": "This method missed its check: for six elements, differences between mean shifts were 0.32 V off, where 0.25 was allowed and predicting no change gives 0.44. That supports a large change's direction, and not its size. The other quantities are unchecked. No measured shift was compared for Tc. No measured shift was compared for Zr.", "limits": "There is no silicon channel, gate metal or fixed charge, and the layer was put at the interface by hand. The potentials have no explicit long-range electrostatics. PET-MAD's energies favour large dipoles more than r²SCAN's do, so it probably exaggerates differences between layers. The slab's free faces can set its gap. The melt's height is fixed by an assumed volume for each oxide, which the added thickness mostly repeats.", "note": "This is one small glass. Its step scatters from glass to glass by 0.6 to 1.2 V, depending on the layer, so only the mean of many is a prediction. A state's shares are as the DFT code divides it among the atoms, and another division would give other shares.", "zero_of_the_shifts": "The blank only adds HfO₂ to HfO₂, which should shift nothing, yet its vacuum step lies 0.26 ± 0.05 V from that of the stack with no layer, for an unknown cause. So the zero of these shifts is unsure by about that much, and those from the blank were mostly more negative than the measured ones. This layer's mean shift is negative from the blank and positive from the stack with no layer, so the calculation doesn't show which way it moves a threshold.", "r2SCAN": {"vacuum_step_hafnia_less_silica_eV": -1.212, "slab_gap_eV": 0.973, "highest_filled_state_shares": {"Si": 0.0, "O": 0.96, "Hf": 0.04, "Tc": 0.0, "Zr": 0.0}, "lowest_empty_state_shares": {"Si": 0.0, "O": 0.47, "Hf": 0.02, "Tc": 0.5, "Zr": 0.02}, "threshold_shift_V": -0.316, "largest_force_left_eV_per_angstrom": 1.931, "dopants": {"Tc": {"effective_coordination_number": 3.91, "oxygen_bond_angstrom": 1.72, "share_of_its_oxygens_on_Si": 0.0, "share_of_its_oxygens_on_Hf": 0.42}, "Zr": {"effective_coordination_number": 4.6, "oxygen_bond_angstrom": 2.028, "share_of_its_oxygens_on_Si": 0.18, "share_of_its_oxygens_on_Hf": 0.36}}, "Si_O_Si_bridges": 45, "oxygens_on_one_Si": 6, "O_O_bonds": 0}, "structure_from_the_learned_potentials": {"cell_angstrom": [10.5, 10.5, 32.0], "elements": "Si O O O O O O O O O Si O Si O O Si Si Si O O O O Si O O O O O Si O O Si O O O Si Si O O O O O O O O Si O Si O O Si Si Si O Si Si Si Si O O Si O O Si O O O Si O O Si O O O Hf Hf Hf O O Hf Hf O O O O Hf O O O Hf O O Hf O O O Hf O O Hf Hf Hf O Hf O O O O Hf O Hf O O O Hf Hf O O O O Hf O Hf O Hf O O O O Hf O O O O O O O Hf O O O O Hf Hf Tc O Zr O O O O O Tc O O O O O O Zr Tc O O Tc Tc O O Tc O O O O O O O O O", "tags": "101111111000101100001001001001001111110001001000101111111000110011000111211211111111222211121212121221211221222221112122212122121222112111211222111111111111111111111111111111111", "positions_angstrom": [[7.886, 4.24, 10.765], [1.604, 3.578, 8.78], [8.916, 1.47, 10.0], [3.166, 3.666, 11.368], [7.99, 5.452, 11.857], [8.092, 9.584, 9.847], [7.485, 0.346, 12.044], [6.449, 4.514, 9.976], [5.608, 9.556, 10.766], [5.848, 6.997, 9.142], [1.526, 3.075, 7.247], [8.261, 9.441, 5.515], [8.557, 1.476, 11.605], [1.726, 1.472, 7.181], [10.061, 7.011, 12.0], [0.937, 6.705, 11.183], [8.939, 3.014, 6.162], [4.393, 4.19, 7.189], [9.164, 0.213, 7.638], [5.529, 4.785, 6.13], [4.191, 1.319, 10.4], [5.599, 0.946, 6.344], [9.341, 0.075, 6.021], [0.822, 0.21, 10.23], [7.541, 5.536, 7.7], [2.897, 3.779, 6.583], [9.134, 2.23, 14.719], [0.413, 10.182, 5.759], [8.28, 0.438, 8.959], [2.137, 6.183, 12.166], [4.138, 5.215, 8.421], [7.196, 8.347, 6.148], [0.777, 5.486, 10.158], [7.598, 8.139, 11.948], [9.195, 4.111, 9.75], [0.796, 1.327, 11.42], [1.595, 9.4, 9.647], [4.652, 2.113, 12.875], [1.435, 9.415, 7.999], [3.192, 10.084, 6.111], [8.231, 4.339, 5.458], [9.964, 1.095, 12.332], [5.116, 2.912, 7.884], [6.744, 0.899, 8.674], [8.48, 6.863, 9.816], [7.1, 5.345, 6.14], [7.702, 2.66, 7.185], [7.386, 6.855, 8.644], [3.08, 9.436, 10.269], [7.171, 6.848, 5.46], [0.365, 3.98, 9.851], [5.192, 5.579, 9.649], [3.57, 2.108, 11.692], [7.874, 2.938, 11.759], [4.414, 10.266, 9.947], [8.543, 6.916, 11.448], [7.159, 9.503, 11.183], [1.708, 10.411, 6.743], [7.702, 8.119, 7.677], [9.097, 1.572, 5.37], [5.02, 5.951, 21.929], [9.467, 4.494, 21.705], [4.488, 10.1, 8.34], [6.295, 1.896, 7.482], [1.072, 8.006, 10.238], [0.601, 7.781, 15.592], [5.653, 8.899, 6.165], [4.717, 10.113, 6.731], [10.487, 3.394, 6.672], [4.117, 4.866, 13.472], [3.418, 5.148, 12.047], [4.411, 5.893, 11.003], [4.697, 5.944, 26.63], [4.898, 6.733, 17.96], [7.79, 4.014, 22.477], [6.135, 9.447, 25.103], [2.195, 0.356, 19.245], [4.464, 4.536, 21.248], [1.87, 2.062, 18.351], [7.486, 0.659, 22.511], [2.1, 7.801, 22.489], [6.252, 0.61, 20.823], [0.102, 9.903, 19.152], [3.71, 6.174, 22.887], [2.255, 5.946, 26.579], [0.885, 2.446, 25.098], [9.947, 9.446, 26.63], [5.021, 0.697, 24.812], [1.236, 5.95, 22.973], [5.084, 2.505, 21.11], [7.44, 1.261, 18.188], [10.27, 7.696, 24.815], [10.416, 2.717, 21.338], [5.022, 7.695, 24.816], [3.498, 2.732, 15.624], [10.271, 4.197, 24.814], [5.715, 0.399, 18.644], [2.255, 2.447, 26.571], [8.942, 10.073, 21.477], [8.801, 4.195, 26.207], [6.138, 2.446, 25.108], [7.846, 3.012, 18.85], [9.947, 5.946, 26.63], [4.944, 9.358, 21.428], [5.175, 2.518, 19.025], [5.021, 4.195, 24.816], [2.296, 0.694, 24.616], [9.538, 2.541, 19.573], [0.886, 5.947, 25.104], [2.255, 9.45, 26.576], [3.549, 4.194, 26.204], [7.506, 2.449, 26.586], [7.549, 4.192, 24.623], [3.342, 7.493, 15.465], [3.591, 2.615, 17.556], [2.61, 4.372, 22.592], [7.548, 0.701, 24.623], [6.298, 2.358, 22.914], [7.548, 7.696, 24.622], [4.696, 9.445, 26.627], [3.549, 0.694, 26.202], [2.778, 8.813, 20.739], [6.135, 5.945, 25.106], [8.422, 8.236, 19.457], [3.55, 7.694, 26.205], [7.506, 9.449, 26.576], [6.356, 9.529, 22.912], [2.299, 4.198, 24.617], [1.098, 9.475, 23.005], [8.8, 7.695, 26.206], [9.949, 2.445, 26.627], [10.27, 0.695, 24.812], [7.043, 6.469, 16.231], [5.066, 9.142, 19.356], [4.696, 2.443, 26.63], [3.634, 9.499, 22.901], [3.754, 0.73, 20.7], [2.416, 0.7, 22.509], [7.506, 5.947, 26.578], [3.941, 0.685, 17.803], [0.144, 5.045, 18.728], [2.298, 7.696, 24.621], [0.886, 9.446, 25.102], [8.801, 0.696, 26.206], [1.907, 6.832, 16.056], [1.144, 0.981, 20.951], [3.397, 7.889, 19.059], [5.109, 7.294, 21.052], [2.034, 6.636, 17.897], [5.334, 4.287, 16.649], [7.076, 5.167, 18.712], [5.54, 9.493, 14.201], [1.702, 5.101, 19.308], [6.138, 9.7, 16.939], [8.358, 3.77, 16.931], [6.114, 1.54, 15.261], [0.582, 2.864, 10.971], [2.224, 1.306, 12.174], [8.873, 2.148, 22.528], [4.918, 3.288, 14.413], [6.475, 10.32, 15.318], [8.085, 10.04, 14.961], [3.595, 2.489, 22.526], [6.117, 5.674, 17.371], [9.663, 9.009, 20.28], [1.605, 3.967, 20.787], [0.146, 7.844, 21.06], [8.526, 3.721, 15.166], [2.295, 6.413, 20.375], [6.995, 3.4, 20.71], [9.585, 4.901, 14.64], [1.161, 2.554, 23.016], [1.726, 5.277, 15.443], [2.399, 9.205, 18.128], [6.961, 4.002, 14.433], [3.088, 4.434, 18.486], [6.38, 5.61, 22.76]]}, "structure_after_r2SCAN": {"cell_angstrom": [10.5, 10.5, 32.0], "elements": "Si O O O O O O O O O Si O Si O O Si Si Si O O O O Si O O O O O Si O O Si O O O Si Si O O O O O O O O Si O Si O O Si Si Si O Si Si Si Si O O Si O O Si O O O Si O O Si O O O Hf Hf Hf O O Hf Hf O O O O Hf O O O Hf O O Hf O O O Hf O O Hf Hf Hf O Hf O O O O Hf O Hf O O O Hf Hf O O O O Hf O Hf O Hf O O O O Hf O O O O O O O Hf O O O O Hf Hf Tc O Zr O O O O O Tc O O O O O O Zr Tc O O Tc Tc O O Tc O O O O O O O O O", "tags": "101111111000101100001001001001001111110001001000101111111000110011000111211211111111222211121212121221211221222221112122212122121222112111211222111111111111111111111111111111111", "positions_angstrom": [[7.872, 4.237, 10.757], [1.604, 3.578, 8.78], [8.909, 1.469, 10.006], [3.165, 3.691, 11.365], [7.996, 5.442, 11.856], [8.093, 9.587, 9.851], [7.495, 0.332, 12.061], [6.43, 4.521, 9.986], [5.601, 9.566, 10.768], [5.848, 6.997, 9.142], [1.526, 3.075, 7.247], [8.261, 9.441, 5.515], [8.539, 1.483, 11.608], [1.726, 1.472, 7.181], [10.039, 7.029, 11.984], [0.9, 6.728, 11.148], [8.939, 3.014, 6.162], [4.393, 4.19, 7.189], [9.164, 0.213, 7.638], [5.529, 4.785, 6.13], [4.212, 1.334, 10.455], [5.599, 0.946, 6.344], [9.341, 0.075, 6.021], [0.813, 0.24, 10.238], [7.541, 5.536, 7.7], [2.897, 3.779, 6.583], [9.114, 2.994, 15.024], [0.413, 10.182, 5.759], [8.28, 0.438, 8.959], [2.091, 6.196, 12.127], [4.138, 5.215, 8.421], [7.196, 8.347, 6.148], [0.734, 5.51, 10.121], [7.568, 8.132, 11.942], [9.177, 4.101, 9.743], [0.783, 1.359, 11.43], [1.585, 9.429, 9.646], [4.599, 2.198, 12.965], [1.435, 9.415, 7.999], [3.192, 10.084, 6.111], [8.231, 4.339, 5.458], [9.951, 1.143, 12.352], [5.116, 2.912, 7.884], [6.744, 0.899, 8.674], [8.473, 6.858, 9.818], [7.1, 5.345, 6.14], [7.702, 2.66, 7.185], [7.386, 6.855, 8.644], [3.066, 9.476, 10.272], [7.171, 6.848, 5.46], [0.35, 3.992, 9.837], [5.183, 5.588, 9.643], [3.564, 2.14, 11.726], [7.824, 2.933, 11.749], [4.412, 10.286, 9.95], [8.52, 6.916, 11.447], [7.153, 9.506, 11.18], [1.708, 10.411, 6.743], [7.702, 8.119, 7.677], [9.097, 1.572, 5.37], [4.688, 6.87, 22.383], [9.08, 5.439, 22.229], [4.488, 10.1, 8.34], [6.295, 1.896, 7.482], [1.053, 8.035, 10.227], [1.014, 7.676, 15.268], [5.653, 8.899, 6.165], [4.717, 10.113, 6.731], [10.487, 3.394, 6.672], [4.039, 4.974, 13.467], [3.382, 5.191, 12.014], [4.392, 5.925, 10.986], [4.327, 6.889, 27.108], [4.781, 7.835, 18.311], [7.39, 4.942, 22.964], [5.766, 10.392, 25.582], [1.772, 1.602, 19.586], [4.082, 5.461, 21.719], [1.679, 3.433, 18.778], [7.066, 1.57, 22.977], [1.689, 8.725, 22.999], [5.773, 1.522, 21.323], [-0.403, 11.17, 19.385], [3.322, 7.158, 23.25], [1.886, 6.891, 27.057], [0.516, 3.391, 25.576], [9.578, 10.39, 27.108], [4.651, 1.642, 25.29], [0.861, 6.878, 23.38], [4.706, 3.416, 21.564], [7.128, 1.997, 18.898], [9.9, 8.641, 25.294], [9.964, 3.668, 21.83], [4.652, 8.64, 25.295], [3.865, 3.117, 15.902], [9.902, 5.142, 25.292], [5.298, 1.308, 19.102], [1.886, 3.391, 27.05], [8.496, 11.092, 21.78], [8.432, 5.139, 26.685], [5.769, 3.39, 25.586], [7.41, 3.858, 19.301], [9.578, 6.89, 27.108], [4.621, 10.156, 21.899], [4.943, 3.443, 19.364], [4.652, 5.139, 25.294], [1.927, 1.638, 25.094], [9.153, 3.614, 20.025], [0.517, 6.892, 25.582], [1.886, 10.394, 27.055], [3.179, 5.138, 26.682], [7.137, 3.393, 27.064], [7.18, 5.136, 25.101], [3.765, 7.358, 15.609], [3.441, 3.661, 17.777], [2.243, 5.29, 23.078], [7.179, 1.646, 25.101], [5.888, 3.275, 23.374], [7.178, 8.64, 25.1], [4.327, 10.39, 27.106], [3.18, 1.639, 26.68], [2.716, 9.255, 21.343], [5.766, 6.889, 25.584], [8.162, 9.237, 19.722], [3.181, 8.639, 26.683], [7.136, 10.394, 27.055], [6.01, 10.428, 23.402], [1.929, 5.142, 25.096], [0.744, 10.443, 23.459], [8.431, 8.64, 26.684], [9.58, 3.389, 27.105], [9.9, 1.64, 25.29], [6.83, 7.244, 16.516], [4.68, 10.056, 19.805], [4.327, 3.388, 27.108], [3.292, 10.605, 23.292], [3.269, 1.688, 21.029], [2.021, 1.659, 22.959], [7.137, 6.892, 27.057], [3.497, 1.729, 18.25], [0.219, 5.7, 18.62], [1.929, 8.64, 25.1], [0.516, 10.391, 25.58], [8.432, 1.64, 26.684], [2.227, 6.919, 16.202], [0.742, 1.974, 21.363], [3.063, 8.814, 19.411], [5.053, 8.156, 21.519], [2.057, 7.481, 17.937], [4.984, 5.266, 17.073], [6.807, 6.017, 19.011], [5.917, 9.796, 14.663], [1.555, 5.726, 19.612], [5.739, 10.672, 17.356], [7.904, 4.265, 17.26], [6.438, 2.018, 15.288], [0.573, 2.895, 10.976], [2.208, 1.346, 12.19], [8.463, 3.068, 22.997], [4.992, 3.492, 14.386], [6.596, 10.835, 15.785], [8.235, 10.442, 15.966], [3.227, 3.42, 22.972], [5.842, 6.625, 17.712], [9.308, 10.154, 20.524], [1.279, 4.817, 21.153], [-0.074, 9.101, 21.292], [8.318, 4.368, 15.546], [1.65, 7.256, 20.404], [6.586, 4.316, 21.184], [9.33, 5.662, 15.287], [0.783, 3.562, 23.463], [2.123, 5.171, 16.294], [1.974, 10.231, 18.848], [6.833, 4.598, 14.62], [3.156, 5.464, 18.972], [5.969, 6.479, 23.304]]}, "run_times": ["melt and quench of 2 cells with the learned potential PET-MAD, 64 runs (177 atoms): 2,389 to 5,946 s each on 4 vCPUs (AMD EPYC, Intel Xeon).", "r²SCAN relaxation, 128 runs (177 atoms): 175 to 1,146 s each on 16 vCPUs (AMD EPYC, Intel Xeon).", "HSE06 single point, 2 runs (177 atoms): 829 to 1,433 s each on 16 vCPUs (AMD EPYC, Intel Xeon)."]}